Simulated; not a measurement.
{"conductor": "MoSi2 (C11b)", "boundary": "(112)[1-10] symmetric tilt boundary", "disorientation_deg": 60, "guest": "P in place of Si", "series": ["The resistance that guests add to the (112)[1-10] symmetric tilt boundary of MoSi2 (C11b)", "The resistance that P adds to conductors' grain boundaries"], "method": "Landauer transmission at zero bias between two semi-infinite perfect crystals, from plane-wave PAW DFT in our DFT code, in r²SCAN, PBEsol and LAK (the meta-GGA of Lebeda, Aschebrock and Kümmel), all on one structure. The junction's potential comes from a slab of 428 atoms, with about 25 Å or more of each crystal, k-points that span 38 Å or more, a Gaussian smearing of 0.1 eV and no search for lower electronic states. Each crystal's potential comes from a bulk run of its own. The plane waves fade out smoothly around 450 eV in r²SCAN, 300 eV in PBEsol and 570 eV in LAK. The conductance per area, G, is averaged over the electrons' energies at 300 K, with the atoms at rest, and is summed over 792 inequivalent k-points in r²SCAN, which the program refined. With G₁ and G₂ the perfect crystals' ballistic conductances, the specific resistance is 1/G − (1/G₁ + 1/G₂)/2, a formula that takes the arriving electrons' directions to be randomised. 1 fΩ m² is 10⁻¹⁵ Ω m². Those sizes and methods are of the cell with 1.22 guests per nm². The clean boundary has the same cutoffs, in its own repeat.", "structure_found_by": "The clean boundary is flat, ordered and at 0 K. 1,605 trials on interatomic potentials, ranked by the learned potential PET-MAD, proposed its forms, at the crystal's own composition. r²SCAN relaxed the best in a periodic bicrystal, whose boundaries are about 14 Å apart, and this is the lowest that ended soundly, or the simplest that ties with it. It was then set between two perfect crystals at r²SCAN's lattice, which were held at the offset of that bicrystal's grains, and r²SCAN relaxed the 21 Å between them again, in a slab with about 7 Å or more of each. At 1.22 guests per nm², a learned potential proposed the guest's sites, r²SCAN relaxed 5 of them, and the lowest sound one was taken. Every cell was relaxed as a bicrystal with guests at one of its two boundaries, whose grains could part and slide, and then between perfect crystals as the clean one was. The guests are an ordered array, and not a random one. The dilute guest had no moment over 0.1 μB, so no cell has spin.", "tests": "On 15 ordered grain boundaries in 11 conductors, 25 Å of each crystal in the slab changed the resistance by at most 0.5%. Relaxing a region about 10 Å thicker around each of those boundaries changed its resistance by at most 2%. As a second code, SIESTA with TBtrans repeated 200 of our smaller ordered boundaries in PBEsol, on the same structures and by the same formula. Of those, 95 had a guest, and 183 were drawn at random. It gave no result on 2 more. Our DFT code's whole resistance differed from SIESTA's by a median 1.3%, and by at most 20%. In seven null tests, in which the guest was the host's own atom in a shaken supercell, the resistance came within 1.5% of the clean boundary's, and our margin for a real change is twice that. Without the refined run, what the guests add in the main method moved by a median 0.2% of the clean boundary's resistance, and by at most 3%, in 51 cells of 19 cases. A null test at copper's coherent twin was then 3.6% off, so without that run the margin is 7% at a boundary that reflects under a tenth. None of those 51 cells was of this crystal.", "lab_check": "We found no usable measurement of what a known amount of an impurity adds to a boundary's resistance. On elemental metals' clean boundaries this method missed its lab check, as in earlier studies, since real polycrystals resisted up to several times as much.", "the_dilute_site": {"about": "In r²SCAN, PBEsol and RPBE, on r²SCAN's structures, scaled to each method's lattice, at a fixed length and at 0 K. A negative energy favours the boundary over the guest's lowest such site in the bulk. This crystal's defects settle slowly with the cell, but for Si sites at this twin the errors of the bulk's cell and of the boundary's mostly cancel. In 20 tests, twice the area moved such an energy by about 0.04 eV on average (3 to 6% of the mean size), and by 0.2 eV at most. The lab check above isn't of these energies.", "sort": "in place of Si", "distance_from_the_boundary's_plane_A": 0.0, "segregation_energy_eV": {"r²SCAN": -0.78, "PBEsol": -0.72, "RPBE": -0.73}}, "by_coverage": [{"guests_per_nm2": 1.22, "guests'_spacing_along_their_rows_and_between_those_A": [9.1, 9.1], "doubts": ["Some of these results are doubtful; see the notes after them."], "results": {"r²SCAN": {"specific_resistance_fOhm_m2": 11.2, "conductance_per_fOhm_m2": 0.05294, "perfect_crystal's_ballistic_conductance_per_fOhm_m2": 0.13, "percent_of_channels_reflected": 59.3, "program's_estimate_of_the_k_sum's_error_in_the_conductance_percent": 1.0}, "PBEsol": {"specific_resistance_fOhm_m2": 10.0, "conductance_per_fOhm_m2": 0.05903, "perfect_crystal's_ballistic_conductance_per_fOhm_m2": 0.144, "percent_of_channels_reflected": 59.1, "program's_estimate_of_the_k_sum's_error_in_the_conductance_percent": 1.0}, "LAK": {"specific_resistance_fOhm_m2": 13.0, "conductance_per_fOhm_m2": 0.04628, "perfect_crystal's_ballistic_conductance_per_fOhm_m2": 0.116, "percent_of_channels_reflected": 60.2, "program's_estimate_of_the_k_sum's_error_in_the_conductance_percent": 0.9}}, "clean_boundary's_specific_resistance_fOhm_m2": {"r²SCAN": 14.8, "PBEsol": 13.7, "LAK": 16.4}, "added_resistance_fOhm_m2": {"r²SCAN": -3.7, "PBEsol": -3.7, "LAK": -3.4}, "added_as_percent_of_the_clean": {"r²SCAN": -25, "PBEsol": -27, "LAK": -21}, "agreement": "All 3 methods with a value have it lower the resistance, by 21% to 27%.", "in_r²SCAN": {"guest's_neighbours_within_1.25_times_its_shortest_bonds_A": {"Si": [2.27], "Mo": [2.39, 2.39, 2.44, 2.44]}, "widening_over_the_clean_boundary_A": -0.05, "grains'_slide_from_the_start_A": 0.0, "largest_change_in_a_distance_under_3.5_A_from_the_start_A": 0.01, "guest's_Bader_charge_e": -1.02}, "notes_on_the_results": {"doubts": ["In r²SCAN and PBEsol and LAK this cell or the clean one lacks the second, refined self-consistent run, so their difference is less sure.", "That matters more in this crystal. ", "In the transmission's longer slab r²SCAN leaves a force of 0.10 eV/Å on a relaxed atom.", "In r²SCAN, PBEsol and LAK: a crystal has few channels. "]}}], "the_boundary": {"about": "In r²SCAN, for the clean boundary in the periodic bicrystal. A bond joins unlike atoms within 3.28 Å. An atom is disturbed if its neighbours lie, as a root mean square, over a tenth of the shortest bond from their places in either grain.", "lattice_constants_A": [3.202, 3.202, 7.818], "energy_J_m2": 1.623, "excess_volume_A3_per_A2": 0.39, "repeat's_area_A2": 20.5, "the_boundary's_plane_is": "a mirror", "disturbed_atoms_per_nm2": 34.2, "net_bonds_missing_per_nm2": 9.8, "shortest_distances_A": {"bicrystal": {"Mo–Mo": 3.16, "Mo–Si": 2.44, "Si–Si": 2.26}, "bulk": {"Mo–Mo": 3.2, "Mo–Si": 2.6, "Si–Si": 2.58}}}, "structure_at_1.22_guests_per_nm2": {"guest's_place_among_the_atoms_between_counted_from_0": 64, "repeat_in_the_plane_A": [[9.056, 0.0, 0.0], [4.528, 9.0347, 0.0]], "lower_crystal": {"fills_the_heights_below_A": 3.788, "vectors_A": [[0.0, 4.5174, 0.0], [-4.528, 0.0, 0.0], [2.264, 1.1347, 1.9591]], "atoms_A": [["Mo", 5.658, 11.852, 4.111], ["Si", 5.658, 9.584, 5.425], ["Si", 5.658, 7.355, 6.715]]}, "atoms_between_A": [["Mo", 10.186, 2.814, 4.113], ["Mo", 5.658, 2.816, 4.111], ["Mo", 10.186, 7.333, 4.112], ["Mo", 5.658, 7.333, 4.113], ["Si", 3.395, 6.217, 4.752], ["Si", 7.922, 6.217, 4.752], ["Si", 7.923, 1.699, 4.751], ["Si", 3.394, 1.699, 4.751], ["Si", 1.13, 0.545, 5.432], ["Si", 5.658, 0.545, 5.417], ["Si", 10.186, 5.061, 5.416], ["Si", 5.658, 5.062, 5.42], ["Mo", 3.393, 3.948, 6.074], ["Mo", 7.924, 3.948, 6.074], ["Mo", 12.451, 8.466, 6.075], ["Mo", 7.922, 8.466, 6.075], ["Si", 5.658, 7.351, 6.716], ["Si", 10.186, 7.349, 6.711], ["Si", 10.186, 2.829, 6.714], ["Si", 5.658, 2.833, 6.712], ["Si", 3.397, 6.199, 7.39], ["Si", 7.92, 6.199, 7.39], ["Si", 3.393, 1.676, 7.392], ["Si", 7.924, 1.676, 7.392], ["Mo", 5.658, 0.561, 8.01], ["Mo", 5.658, 5.079, 8.014], ["Mo", 10.187, 5.08, 8.017], ["Mo", 1.131, 0.563, 8.041], ["Si", 3.395, 3.963, 8.677], ["Si", 7.922, 3.963, 8.677], ["Si", 7.917, 8.485, 8.688], ["Si", 12.456, 8.485, 8.688], ["Si", 10.187, 7.331, 9.341], ["Si", 10.187, 2.789, 9.344], ["Si", 5.659, 2.817, 9.355], ["Si", 5.659, 7.354, 9.358], ["Mo", 7.916, 6.218, 10.007], ["Mo", 3.402, 6.218, 10.007], ["Mo", 3.395, 1.697, 10.015], ["Mo", 7.923, 1.697, 10.015], ["Si", 5.659, 0.549, 10.523], ["Si", 10.187, 5.079, 10.529], ["Si", 5.659, 5.094, 10.545], ["Si", 1.131, 0.575, 10.705], ["Si", 3.399, 3.959, 11.334], ["Si", 7.918, 3.959, 11.335], ["Si", 7.906, 8.478, 11.351], ["Si", 12.468, 8.479, 11.351], ["Mo", 10.187, 7.331, 11.879], ["Mo", 5.659, 2.82, 11.884], ["Mo", 10.187, 2.859, 11.912], ["Mo", 5.659, 7.32, 11.933], ["Si", 7.909, 1.733, 12.683], ["Si", 3.409, 1.733, 12.683], ["Si", 7.958, 6.257, 12.72], ["Si", 3.36, 6.258, 12.719], ["Si", 5.659, 0.496, 12.934], ["Si", 5.659, 5.013, 12.947], ["Si", 10.187, 5.037, 12.948], ["Mo", 3.365, 3.983, 14.073], ["Si", 1.131, 1.732, 14.073], ["Mo", 7.954, 3.982, 14.073], ["Mo", 8.047, 8.439, 14.073], ["Mo", 12.326, 8.439, 14.073], ["P", 5.658, 8.5, 14.073], ["Si", 10.187, 5.037, 15.197], ["Si", 5.659, 5.013, 15.198], ["Si", 5.659, 0.496, 15.211], ["Si", 7.958, 6.257, 15.426], ["Si", 3.36, 6.258, 15.426], ["Si", 3.409, 1.733, 15.463], ["Si", 7.909, 1.733, 15.462], ["Mo", 5.659, 7.32, 16.212], ["Mo", 10.187, 2.858, 16.234], ["Mo", 5.659, 2.82, 16.262], ["Mo", 10.187, 7.331, 16.266], ["Si", 7.906, 8.478, 16.794], ["Si", 12.468, 8.478, 16.794], ["Si", 3.4, 3.959, 16.811], ["Si", 7.919, 3.958, 16.811], ["Si", 1.131, 0.575, 17.44], ["Si", 5.659, 5.094, 17.6], ["Si", 10.187, 5.078, 17.616], ["Si", 5.659, 0.548, 17.623], ["Mo", 3.395, 1.696, 18.13], ["Mo", 7.923, 1.696, 18.13], ["Mo", 7.916, 6.218, 18.139], ["Mo", 3.402, 6.218, 18.139], ["Si", 5.659, 7.354, 18.787], ["Si", 5.659, 2.817, 18.79], ["Si", 10.187, 2.789, 18.802], ["Si", 10.187, 7.331, 18.804], ["Si", 7.918, 8.485, 19.457], ["Si", 12.457, 8.485, 19.457], ["Si", 3.396, 3.963, 19.469], ["Si", 7.923, 3.962, 19.469], ["Mo", 1.131, 0.562, 20.105], ["Mo", 10.187, 5.08, 20.129], ["Mo", 5.659, 5.079, 20.132], ["Mo", 5.659, 0.56, 20.136], ["Si", 3.394, 1.676, 20.754], ["Si", 7.925, 1.676, 20.754], ["Si", 7.921, 6.198, 20.755], ["Si", 3.398, 6.198, 20.755], ["Si", 5.659, 7.35, 21.43], ["Si", 10.187, 7.349, 21.435], ["Si", 5.659, 2.832, 21.433], ["Si", 10.187, 2.829, 21.431], ["Mo", 3.394, 3.947, 22.072], ["Mo", 7.925, 3.947, 22.072], ["Mo", 7.923, 8.465, 22.071], ["Mo", 12.452, 8.465, 22.071], ["Si", 1.131, 0.545, 22.714], ["Si", 5.659, 0.544, 22.729], ["Si", 5.659, 5.062, 22.726], ["Si", 10.187, 5.06, 22.729], ["Si", 3.396, 6.216, 23.394], ["Si", 7.923, 6.216, 23.394], ["Si", 3.395, 1.698, 23.394], ["Si", 7.924, 1.698, 23.394], ["Mo", 10.188, 2.813, 24.032], ["Mo", 5.66, 2.815, 24.034], ["Mo", 5.66, 7.332, 24.032], ["Mo", 10.188, 7.332, 24.034]], "upper_crystal": {"fills_the_heights_above_A": 24.357, "vectors_A": [[0.0, -4.5174, 0.0], [4.528, 0.0, 0.0], [-2.264, -1.1347, 1.9591]], "atoms_A": [["Mo", 5.66, 5.086, 20.116], ["Si", 5.66, 7.354, 21.43], ["Si", 5.66, 9.583, 22.721]]}}, "run_times": ["r²SCAN relaxation between two leads, in our DFT code (53 atoms): 12 s on one H200.", "r²SCAN relaxation of a bicrystal and its third vector, in our DFT code (168 atoms): 85 s on 32 vCPUs (AMD EPYC).", "r²SCAN relaxation of a bicrystal and its third vector, in our DFT code (168 atoms): 9 s on one H200.", "r²SCAN relaxation between two leads, in our DFT code (212 atoms): 879 s on 32 vCPUs (Intel Xeon).", "r²SCAN transmission in our DFT code (428 atoms): 1,036 s on one H100.", "PBEsol transmission in our DFT code (428 atoms): 586 s on one H100.", "LAK transmission in our DFT code (428 atoms): 1,766 s on one H100.", "r²SCAN transmission in our DFT code (107 atoms): 742 s on 32 vCPUs (Intel Xeon).", "PBEsol transmission in our DFT code (107 atoms): 229 s on 32 vCPUs (AMD EPYC).", "LAK transmission in our DFT code (107 atoms): 1,507 s on 32 vCPUs (Intel Xeon)."]}